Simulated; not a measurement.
{"formula": "V4GaAl", "space_group": "P4/mmm", "property": "altermagnetism and spin splitting", "method": {"name": "r²SCAN", "program": "dft", "known_error": "Its classing of a given order agreed with a second analysis for all 137 antiferromagnets in our tests, so it is as sure as the calculated order and structure."}, "notes": ["In the calculated order, spins are opposed in all of the V1–V2 pairs at 2.54 Å and in all of the V2–V2 pairs at 2.99 Å. An element's sites are numbered as they come in the structure. The real crystal's pattern can be another."], "caution": "The crystal's structure or ground state is in some doubt; see the notes after the results.", "values": {"is_altermagnet": false, "largest_spin_moment_within_a_sphere_μB": 0.99}, "structure": {"cell": {"a": 3.138, "c": 8.552}, "sites": [["V", "2g", 0, 0, 0.319], ["V", "2h", 0.5, 0.5, 0.175], ["Ga", "1a", 0, 0, 0], ["Al", "1d", 0.5, 0.5, 0.5]], "relaxed_in": "r²SCAN", "starting_structure": "a calculated one from the Open Quantum Materials Database"}, "ground_state": {"method": "r²SCAN", "program": "dft", "energy_above_hull_meV_per_atom": 65, "magnetic_order": "antiferromagnetic"}, "notes_on_the_results": {"notes": ["It isn't an altermagnet, since an inversion takes one spin's atoms to the other's, which makes the two spins' bands the same at every k-point. None of the orders that were searched is one.", "The remaining notes are on the crystal's structure and ground state.", "DFT often gives a metal weak moments that the real one lacks, so this one's may not be real."]}}